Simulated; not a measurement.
{"formula": "Pu2Os3Si", "space_group": "R-3m", "property": "Mössbauer parameters", "of": {"nucleus": "189Os"}, "method": {"name": "r²SCAN", "program": "dft", "known_error": "These runs use the DFT code's usual PAW data, as the ground state did."}, "notes": ["The parameters are for atoms at rest. Velocities are for the γ ray of 36.2 keV. The coupling is eQVzz, for the ground level's tabulated quadrupole moment Q of +860 mb (Stone, IAEA, INDC(NDS)-0833, 2021).", "The hyperfine field rests on the calculated magnetic order, leaves out its orbital and dipolar parts, which can be as large, and isn't given as a value. It has hardly been tested at this nucleus, and may be several times off.", "The isomer shift is against a source of ¹⁸⁹Ir, from the density at the nucleus by a straight line that is fitted to the measured shifts of 5 sites. So few sites, none of them in an alloy, make the known error itself unsure, and three of them are complex ions, which we calculated in salts of our own choice. We haven't compared this nucleus's calculated couplings with measured ones.", "Spin–orbit coupling is left out, which can move the gradients at and beside Pu and Os. In our tests it moved some heavy elements' by next to nothing, and Bi's in Bi₂Se₃ by over half.", "The gradients are those of the magnetic state, whose order, uneven filling of the orbitals or slight distortion can give a site a gradient or an asymmetry that the structure's symmetry forbids.", "The remaining notes are on the crystal's structure and ground state.", "A partly filled 5f shell has several states in r²SCAN, and a calculation can end in one that is up to 0.1 eV per atom above the lowest, with another gap and another ranking of the magnetic orders. In our tests, r²SCAN's volumes for metals with moments on plutonium ran from 6% too small to 10% too large.", "The ground state's moments on plutonium are the spins alone, without the orbital moments that spin–orbit coupling brings. The real moments on plutonium, and their order, may be quite different, and in many such metals they vanish.", "DFT can miss strong correlation in the 5f bands of plutonium, so the real states at the Fermi level may be quite different.", "r²SCAN can give a metal moments that are too large, or that the real one lacks, and can choose the wrong order."], "values": {"sites": {"Os": {"isomer_shift_mm_per_s": -0.9, "quadrupole_coupling_mm_per_s": -16.34, "Vzz_1e21_V_per_m2": -22.9, "asymmetry": 0.7, "Vzz_axis": "at 45° to its shortest bond (to Si)", "contact_hyperfine_field_T": null}}}, "structure": {"cell": {"a": 5.485, "c": 12.059}, "sites": [["Pu", "6c", 0, 0, 0.376], ["Os", "9d", 0.5, 0, 0.5], ["Si", "3a", 0, 0, 0]], "relaxed_in": "r²SCAN", "starting_structure": "a calculated one from the Alexandria database"}, "ground_state": {"method": "r²SCAN", "program": "dft", "energy_above_hull_meV_per_atom": 46, "magnetic_order": "ferrimagnetic"}, "notes_on_the_results": {"notes": ["At Os the calculation gives a contact hyperfine field of −40.2 T, counted as positive along the crystal's net spin moment.", "By Löwdin's projections in the DFT code, Os's d orbitals hold 6.95 electrons, and dxy + dx²−y² − (dxz + dyz)/2 − dz² is +0.17, with z along the axis of Vzz. These counts move charge from anions to cations, so they compare only between sites with like neighbours, and to about 0.03 electron. A positive imbalance makes Vzz more positive, but uneven p orbitals, which aren't counted, often outweigh it."]}, "run_times": {"this_property": ["r²SCAN single point with electric field gradients (6 atoms, 16×16×16 k-mesh, spin-polarised): 94 s on 16 vCPUs (Intel Xeon).", "r²SCAN single point with electric field gradients on a coarser k-mesh as a check (6 atoms, 13×13×13 k-mesh, spin-polarised): 88 s on 4 vCPUs (Intel Xeon).", "r²SCAN single point (6 atoms, 10×10×10 k-mesh, spin-polarised): 2.7 min on 4 vCPUs (AMD EPYC).", "Together these used 42 vCPU-minutes."]}}